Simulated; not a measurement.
{"formula": "Ag6Mo10O33", "space_group": "P-1", "property": "point defect", "of": {"defect": "Ag vacancy", "site": ["Ag", "2i", 0.347, 0.0146, 0.2474]}, "method": {"name": "HSE06 supercell at one k-point, with the atoms held where r²SCAN left them after a search in PBEsol, and corrected for its size", "program": "VASP 6.6.1, with our DFT code for the band gap and the permittivities, and pydefect 0.10.1 for the correction"}, "notes": ["Charges from +1 to −1 were calculated, in a supercell of 98 atoms whose images lie 9.5 Å apart. There, at one mean-value k-point, away from Γ, VASP relaxed eleven defect structures with PBEsol, and then, with r²SCAN, the best at each charge that the defect held. A relaxation stops, often at its first step in the second functional, once it is predicted to gain under 4 meV more in the first or 8 meV in the second, and that gain is counted. One that runs out of steps may have up to 50 meV left. The size correction (after Kumagai and Oba) uses a static permittivity of 12 to 30 by axis. Of two sites it is on the one that is lowest at a charge of −1, by 0.33 eV in PBEsol. Its other charges were started only there, and on another site its levels may differ.", "In such a compound of Mo, HSE06's gap may be too wide as well as too narrow, and the levels' depths err with it.", "The remaining notes are on the crystal's structure and ground state.", "r²SCAN puts Cu's and Ag's filled d levels too high, so such a compound's gap is typically 0.8 to 1.5 eV too narrow, and can close."], "caution": "Some of these results are doubtful; see the notes after them.", "values": {"host_band_gap_eV": 3.12, "stable_charges": null, "transition_levels": [{"charges": "0/-1", "above_valence_band_eV": null, "below_conduction_band_eV": null}]}, "structure": {"cell": {"a": 7.527, "b": 8.18, "c": 11.269, "alpha": 83.68, "beta": 77.36, "gamma": 74.75}, "sites": [["Ag", "2i", 0.1606, 0.478, 0.2098], ["Ag", "2i", 0.347, 0.0146, 0.2474], ["Ag", "2i", 0.494, 0.4472, 0.7621], ["Mo", "2i", 0.0678, 0.7647, 0.5074], ["Mo", "2i", 0.1505, 0.2041, 0.97], ["Mo", "2i", 0.182, -0.0007, 0.6842], ["Mo", "2i", 0.2904, 0.797, 0.9836], ["Mo", "2i", 0.4348, 0.2281, 0.4922], ["O", "1a", 0, 0, 0], ["O", "2i", 0.0302, 0.0115, 0.3764], ["O", "2i", 0.0373, 0.6201, 0.6264], ["O", "2i", 0.0993, 0.1713, 0.7742], ["O", "2i", 0.1054, 0.6686, 0.0218], ["O", "2i", 0.1787, 0.2122, 0.1181], ["O", "2i", 0.1778, 0.6512, 0.3814], ["O", "2i", 0.1864, 0.1756, 0.5188], ["O", "2i", 0.215, 0.8273, 0.7879], ["O", "2i", 0.2574, 0.3539, 0.8887], ["O", "2i", 0.2937, 0.8242, 0.5303], ["O", "2i", 0.327, 0.8006, 0.1301], ["O", "2i", 0.3484, 0.0065, 0.9208], ["O", "2i", 0.3915, 0.3826, 0.5917], ["O", "2i", 0.4049, 0.3306, 0.3531], ["O", "2i", 0.4432, 0.0148, 0.6216], ["O", "2i", 0.4839, 0.6509, 0.9147]], "relaxed_in": "r²SCAN", "starting_structure": "a calculated one from the Materials Project"}, "ground_state": {"method": "r²SCAN", "program": "our DFT code", "energy_above_hull_meV_per_atom": 15, "magnetic_order": "none"}, "notes_on_the_results": {"notes": ["VASP then ran HSE06 on two of the defect's structures and on the perfect cell, with the atoms held. Those are the states that were stable in r²SCAN or might become so, and the hybrid hasn't tested any other charge. The valence-band top is the perfect cell's highest level, moved by r²SCAN's step from its k-point to the true top, and the gap of 3.1 eV is HSE06's by our DFT code.", "The study in r²SCAN has these doubts. A hole traps itself beside it by 0.82 eV, and in the perfect crystal by 0.72 eV, so the defect hardly binds it, and the energy and levels at a charge of 0 aren't counted. The hybrid ran only on its structures, so a level beside a charge of 0 isn't settled here either.", "As the Fermi level rises through the gap, the defect's charge seems to go from 0 to −1. (0/−1) isn't settled, and came out 0.75 eV above the valence-band top and 2.37 eV below the conduction-band bottom. No positive state was found to be stable in the gap (but no starting structure put a second hole into the first one's distortion).", "Counting from the valence-band top, the study from r²SCAN's energies, in the same gap, has (0/−1) at 0.82 eV. That study's energy at a charge of 0 isn't plain r²SCAN's, whose self-interaction tends to spread a carrier. The trapped hole's energy is taken from its orbital, as calculated in the same structure without that carrier. Not all of that study's levels are settled.", "At a charge of −1, its 5 nearest O (at first 2.34 to 2.62 Å away) move about 0.1 Å outwards. At a charge of 0, with one unpaired electron and 52% of the atoms' spin on one Ag, its 5 nearest O (at first 2.34 to 2.62 Å away) move about 0.1 Å outwards.", "At a charge of 0, HSE06 leaves a force of 0.9 eV/Å, net of any in the perfect cell, on an atom, so that state might gain up to some tenths of an eV by relaxing. With self-interaction taken out, the study in r²SCAN traps a hole 0.82 eV from the valence-band top, at a charge of 0. Methods can differ by half an eV or more on such a carrier, even on one structure."], "on_the_method": {"known_error": "This sort of defect wasn't checked systematically, but donors' levels deeper than 0.1 eV were 0.3 eV from measured ones on average, and anion vacancies' 0.5 eV."}}, "run_times": {"this_property": ["Our DFT code, r²SCAN single point (49 atoms, 18 k-points): 11 s on 16 vCPUs (AMD EPYC).", "Our DFT code, HSE06 single point with band energies (49 atoms, 18 k-points, bands at 4 k-points): 8.1 min on 32 vCPUs (AMD EPYC).", "Our DFT code, r²SCAN single point with band energies (49 atoms, 32 k-points, bands at 4 k-points): 18 s on 16 vCPUs (AMD EPYC).", "Our DFT code, r²SCAN DFPT Γ-point phonons, permittivity and Born charges with their ground state (49 atoms, 32 k-points, further k-points of its own for the field's response): 8.8 min on 16 vCPUs (AMD EPYC).", "Our DFT code, r²SCAN DFPT Γ-point phonons with their ground state (49 atoms, 96 k-points): 34 min on 16 vCPUs (AMD EPYC).", "pydefect, finite-size charge corrections, 19 runs: 2 to 6 s each on 4 vCPUs, summing to 63 s.", "Its runs, timed or not, include those on the perfect crystal, and the semilocal search for the defect's structures."]}}